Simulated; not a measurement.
{"formula": "C4H16In2N2Sb2Se7", "space_group": "C2/c", "property": "orbital make-up of the electronic states", "method": {"name": "r²SCAN+rVV10, with Löwdin's projections of the states", "program": "our DFT code", "known_error": "In our tests on 61 crystals, our DFT code and VASP agreed within 0.05 eV on a centre and 1 point on a share nine times in ten, but another choice of orbitals often changes a share by 10 to 60% of itself, and typically moves a centre by 0.1 eV, or by 0.3 for an early metal's d and 0.7 for a metal's p."}, "notes": ["Our DFT code projects the states on free atoms' orbitals, made orthogonal by Löwdin's method, and our own script averages over energy, so counts and shares are approximate.", "A shell's centre is the mean energy of the middle 80% of its filled states, over all its element's atoms, and its marks are the means around their 10% and 90% points. Its count includes its share of the bonds, so a formally empty shell has one too.", "Energies are from the valence-band top, and states are counted down to −12 eV, or −17 for In 5s and Sb 5s. A shell may have gaps between its marks, so its centre is a mean and needn't be a level. Weight in a distant band can pull a mark far out, and the centre too.", "The shares of the highest filled and the lowest empty state are means over any states that are degenerate with them. Those within 0.3 eV can differ, since a flatter band nearby can outweigh that state.", "The rest of the states lies in shells that aren't named, such as most elements' outer s, or in no orbital, as between the atoms.", "These states are calculated without spin–orbit coupling, which would split In 5p, Sb 5p and Se 4p.", "The remaining notes are on the crystal's structure and ground state.", "The gap in r²SCAN+rVV10 is typically 20 to 30% too narrow, by our tests."], "caution": "Some of these results are doubtful; see the notes after them.", "structure": {"cell": {"a": 19.93, "b": 7.222, "c": 17.127, "beta": 123.77}, "sites": [["N", "8f", 0.1959, 0.0755, 0.3527], ["H", "8f", 0.1386, 0.0699, 0.3396], ["H", "8f", 0.1553, 0.1392, 0.2134], ["H", "8f", 0.1706, 0.3345, 0.286], ["H", "8f", 0.1777, 0.1733, 0.7802], ["H", "8f", 0.2225, 0.1972, 0.9038], ["H", "8f", 0.2346, 0.1257, 0.4197], ["H", "8f", 0.2186, 0.3896, 0.1369], ["H", "8f", 0.2555, 0.2147, 0.3005], ["In", "8f", 0.0453, 0.2656, 0.8925], ["Sb", "8f", 0.0345, 0.2378, 0.452], ["C", "8f", 0.1942, 0.2007, 0.2829], ["C", "8f", 0.2212, 0.1157, 0.8495], ["Se", "4e", 0, 0.9471, 0.25], ["Se", "8f", 0.0824, 0.3775, 0.6145], ["Se", "8f", 0.1263, 0.4328, 0.4193], ["Se", "8f", 0.1362, 0.037, 0.0282]], "relaxed_in": "r²SCAN+rVV10", "starting_structure": "a measured one from the Crystallography Open Database"}, "values": {"filled_shells": {"N 2p": {"electrons_per_atom": 3.1, "centre_eV": -8.29, "lower_mark_eV": -10.1, "upper_mark_eV": -5.2}, "H 1s": {"electrons_per_atom": 0.6, "centre_eV": -6.11, "lower_mark_eV": -9.4, "upper_mark_eV": -5.0}, "In 5s": {"electrons_per_atom": 1.0, "centre_eV": -5.8, "lower_mark_eV": -12.6, "upper_mark_eV": -3.9}, "In 5p": {"electrons_per_atom": 1.4, "centre_eV": -3.77, "lower_mark_eV": -11.8, "upper_mark_eV": -1.3}, "Sb 5s": {"electrons_per_atom": 1.8, "centre_eV": -7.99, "lower_mark_eV": -13.0, "upper_mark_eV": -1.4}, "Sb 5p": {"electrons_per_atom": 2.4, "centre_eV": -2.75, "lower_mark_eV": -6.0, "upper_mark_eV": -0.9}, "C 2p": {"electrons_per_atom": 3.1, "centre_eV": -6.07, "lower_mark_eV": -8.8, "upper_mark_eV": -5.0}, "Se 4p": {"electrons_per_atom": 4.6, "centre_eV": -1.65, "lower_mark_eV": -4.2, "upper_mark_eV": -0.3}}, "shares_within_0.3_eV_of_the_valence_band_top_percent": {"Se 4p": 86, "Sb 5s": 6, "Sb 5p": 5, "In 5p": 1, "the rest": 2}, "shares_within_0.3_eV_of_the_conduction_band_bottom_percent": {"Se 4p": 33, "Sb 5p": 26, "In 5s": 18, "In 5p": 4, "H 1s": 3, "Sb 5s": 2, "C 2p": 1, "the rest": 12}, "shares_of_the_highest_filled_state_percent": {"Se 4p": 84, "Sb 5s": 7, "Sb 5p": 6, "the rest": 2}, "shares_of_the_lowest_empty_state_percent": {"Se 4p": 32, "Sb 5p": 30, "In 5s": 14, "In 5p": 6, "Sb 5s": 5, "H 1s": 2, "the rest": 11}}, "ground_state": {"method": "r²SCAN+rVV10", "program": "our DFT code", "energy_above_hull_meV_per_atom": 27, "magnetic_order": "none"}, "notes_on_the_results": {"notes": ["What a shell has below the lowest energy that is counted, as in the 2s bands of N, O and F, is left out, so its count can be short. That limit may run through a band here, so the marks and centres of N 2p and In 5p may depend on it."]}, "run_times": {"this_property": ["Our DFT code, r²SCAN+rVV10 single point with density of states (66 atoms, 4×4×4 k-mesh, 9×9×9 k-mesh for the density of states): 11 min on 16 vCPUs (AMD EPYC)."]}}